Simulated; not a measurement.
{"formula": "TiTa3C4", "space_group": "Pm-3m", "property": "thermal expansion", "method": {"name": "the quasi-harmonic approximation to first order (Grüneisen's relation), by finite displacements in r²SCAN", "program": "The DFT code for the forces and stresses, with our own scripts for the phonons and their sums", "known_error": "In our test of r²SCAN on 24 metals, mostly elements, the mean coefficient near 300 K was typically 10% from the measured one, and nine in ten were within 27%."}, "notes": ["The phonons are frozen waves at 2 special wavevectors, in supercells of up to 16 atoms, with the crystal pulled and pushed by up to 0.8%.", "The modes and the stiffness are kept as at 0 K, so above 300 K a real crystal's coefficient usually rises further than these do.", "The full quasi-harmonic approximation, which lets the crystal soften as it swells and here, as a simplification, takes each frequency as a straight line in the strain, is no surer than the first order.", "In our test, a finer set of wavevectors typically moved the Grüneisen parameter of a group of modes by under 0.1, but by up to 0.4, and its mean frequency by up to 6%.", "The listed modes are at the volume of 0 K, and their Grüneisen parameters are for pressure from all sides. A single mode's is less sure than a group's, above all at a low frequency.", "Left out are defects, melting and other changes of phase, and any anharmonicity beyond the modes' shift with strain.", "A mean coefficient is over the directions, and at one temperature unless a range is named. The bulk moduli are Reuss's bound. Those at 0 and 300 K are the static lattice's at those temperatures' volumes, so they have only the softening that comes from swelling. The modes are grouped by frequency, and their Grüneisen parameters are weighted by heat capacity. Those, the thermal pressures and any compliances are at the volume of 0 K with zero-point motion, and the mean coefficient is the thermal pressure over three times the modulus there.", "The values leave out spin–orbit coupling."], "structure": {"cell": {"a": 4.433}, "sites": [["Ti", "1a", 0, 0, 0], ["Ta", "3c", 0, 0.5, 0.5], ["C", "1b", 0.5, 0.5, 0.5], ["C", "3d", 0.5, 0, 0]], "relaxed_in": "r²SCAN", "starting_structure": "a calculated one from the Alexandria database"}, "values": {"mean_linear_expansion_at_300_K_1e-6_per_K": 5.8, "mean_linear_expansion_by_temperature_1e-6_per_K": {"100 K": 2.9, "200 K": 4.7, "300 K": 5.8, "400 K": 6.4, "500 K": 6.7, "700 K": 7.1, "1000 K": 7.3, "1300 K": 7.4}, "mean_linear_expansion_from_300_to_1000_K_1e-6_per_K": 6.9, "fully_quasi_harmonic_expansion_at_300_K_1e-6_per_K": 5.9, "mean_gruneisen_parameter_at_300_K": 1.95, "mean_frequency_by_half_of_the_modes_cm-1": {"lower": 166, "upper": 602}, "gruneisen_parameter_by_half_of_the_modes": {"lower": 2.2, "upper": 1.6}, "part_of_mean_expansion_by_half_of_the_modes_1e-6_per_K": {"lower": 4.1, "upper": 1.7}, "thermal_pressure_at_300_K_MPa_per_K": 5.5, "zero_point_swelling_percent_of_volume": 0.55, "volume_at_300_K_Å3_per_atom": 10.98, "density_at_300_K_g_per_cm3": 12.07, "static_bulk_modulus_GPa": 322, "bulk_modulus_at_0_K_GPa": 316, "bulk_modulus_at_300_K_GPa": 313, "heat_capacity_at_constant_pressure_at_300_K_J_per_K_mol_atoms": 18.7, "specific_heat_at_300_K_J_per_g_K": 0.234, "electrons_part_of_heat_capacity_J_per_K_mol_atoms": 0.2, "calculated_wavevectors": [{"at": "X", "percent_of_zone": 50.0, "modes_as_cm-1_and_gruneisen_parameter": [[118, 0.8], [118, 0.8], [121, 3.2], [133, 3.0], [134, 3.1], [135, 1.1], [135, 1.1], [174, 1.67], [174, 1.67], [217, 2.73], [269, 1.46], [269, 1.46], [522, 1.6], [522, 1.6], [552, 1.15], [564, 1.94], [564, 1.94], [586, 1.72], [586, 1.72], [615, 1.65], [615, 1.65], [651, 1.48], [652, 1.53], [653, 1.54]]}, {"at": "M", "percent_of_zone": 50.0, "modes_as_cm-1_and_gruneisen_parameter": [[93, 4.7], [107, 4.0], [123, 3.6], [123, 3.6], [147, 1.2], [147, 1.2], [152, 2.3], [159, 2.4], [159, 1.1], [257, 2.08], [257, 2.08], [274, 1.18], [521, 1.49], [535, 1.27], [578, 1.86], [578, 1.86], [579, 1.13], [583, 1.77], [639, 1.64], [643, 1.58], [643, 1.58], [679, 1.45], [679, 1.45], [696, 1.44]]}]}, "ground_state": {"method": "r²SCAN", "program": "dft", "energy_above_hull_meV_per_atom": 1, "magnetic_order": "none"}, "notes_on_the_results": {"notes": ["The wavevectors were chosen by the learned potentials PET-OMAD and PET-MAD, which give 6.1 and 8.7 × 10⁻⁶/K for the mean coefficient at 300 K, on structures that the potentials relaxed and DFT didn't. In our tests such a set typically missed a denser one's mean coefficient by 1%, and one time in ten by 4%.", "No mode at these wavevectors has a negative Grüneisen parameter.", "In DFT the crystal has no imaginary mode at the wavevectors that were calculated for these numbers, near the volume that zero-point motion gives it. The electrons are smeared by 0.25 eV, which can hide an instability that comes from states near the Fermi level. The crystal is stable throughout the zone in the learned potentials PET-OMAD, PET-MAD and PET-OMat, on structures that the potentials relaxed and DFT didn't.", "A separate calculation of its harmonic spectrum, by frozen waves, found no imaginary mode at its own wavevectors."]}, "run_times": {"this_property": ["The learned potential PET-OMAD, relaxation, and quasi-harmonic phonons in supercells (8-atom unit cell): 61 s on 4 vCPUs (AMD EPYC).", "The learned potential PET-MAD, relaxation, and quasi-harmonic phonons in supercells (8-atom unit cell): 87 s on 4 vCPUs (AMD EPYC).", "The learned potential PET-OMat, relaxation, and quasi-harmonic phonons in supercells (8-atom unit cell): 65 s on 4 vCPUs (AMD EPYC).", "r²SCAN single point, 6 runs (8 atoms, 11×11×11 k-mesh): 7 to 13 s each on 4 vCPUs (Intel Xeon), summing to 58 s.", "r²SCAN single point, 10 runs (16 atoms, 160 k-points): 7 to 23 s each on 16 vCPUs, summing to 2.1 min.", "Together these used 52 vCPU-minutes."]}}